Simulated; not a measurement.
{"formula": "Hf5Ti5Sn6", "space_group": "Amm2", "property": "Mössbauer parameters", "of": {"nucleus": "119Sn"}, "method": {"name": "r²SCAN", "program": "dft", "known_error": "In our tests its isomer shifts missed 27 measured ones by 0.12 mm/s on average, and its splittings were typically a quarter off, and too large for tin(II)."}, "notes": ["The parameters are for atoms at rest. Velocities are for the γ ray of 23.87 keV. The splitting has the sign of eQVzz, for the excited level's tabulated quadrupole moment Q of −132 mb (Stone, IAEA, INDC(NDS)-0833, 2021). A site's number counts its element's sites in the structure's order.", "The isomer shift is against CaSnO₃ or SnO₂, from the density at the nucleus by a straight line that is fitted to the measured shifts of 27 sites. How well it ranks similar crystals hasn't been tested.", "Spin–orbit coupling is left out, which can move the gradients at and beside Hf and Sn. In our tests it moved some heavy elements' by next to nothing, and Bi's in Bi₂Se₃ by over half."], "structure": {"cell": {"a": 5.516, "b": 14.084, "c": 8.305}, "sites": [["Hf", "2a", 0, 0, 0], ["Hf", "4d", 0, 0.1172, 0.3598], ["Hf", "4e", 0.5, 0.1189, 0.1264], ["Ti", "2b", 0.5, 0, 0.4992], ["Ti", "8f", 0.2503, 0.1681, 0.747], ["Sn", "2a", 0, 0, 0.6426], ["Sn", "2b", 0.5, 0, 0.8438], ["Sn", "4d", 0, 0.2015, 0.044], ["Sn", "4e", 0.5, 0.1959, 0.4472]], "relaxed_in": "r²SCAN", "starting_structure": "a calculated one from the Alexandria database"}, "values": {"sites": {"Sn1": {"isomer_shift_mm_per_s": 1.64, "quadrupole_splitting_mm_per_s": -1.12, "Vzz_1e21_V_per_m2": 13.2, "asymmetry": 0.36, "Vzz_axis": "along a"}, "Sn2": {"isomer_shift_mm_per_s": 1.62, "quadrupole_splitting_mm_per_s": -0.93, "Vzz_1e21_V_per_m2": 10.6, "asymmetry": 0.6, "Vzz_axis": "along a"}, "Sn3": {"isomer_shift_mm_per_s": 1.62, "quadrupole_splitting_mm_per_s": -1.09, "Vzz_1e21_V_per_m2": 12.4, "asymmetry": 0.62, "Vzz_axis": "along a"}, "Sn4": {"isomer_shift_mm_per_s": 1.62, "quadrupole_splitting_mm_per_s": -0.98, "Vzz_1e21_V_per_m2": 11.1, "asymmetry": 0.62, "Vzz_axis": "along a"}}, "mean_isomer_shift_mm_per_s": 1.62}, "ground_state": {"method": "r²SCAN", "program": "dft", "energy_above_hull_meV_per_atom": 0, "magnetic_order": "none"}, "notes_on_the_results": {"notes": ["By Löwdin's projections, Sn1's valence shell holds 1.32 s and 3.24 p electrons, of which the p orbital along the axis of Vzz holds 0.99 electrons, and the two across it 1.12 each on average; Sn3's valence shell holds 1.29 s and 3.20 p electrons, of which the p orbital along the axis of Vzz holds 0.98 electrons, and the two across it 1.11 each on average; Sn4's valence shell holds 1.31 s and 3.24 p electrons, of which the p orbital along the axis of Vzz holds 1.00 electrons, and the two across it 1.12 each on average. These counts move charge from anions to cations, so they compare only between sites with like neighbours, and to about 0.03 electron. In our tests an imbalance of under 0.2 electron followed the gradient poorly. In a few test crystals an s electron was worth about +3.6 mm/s of shift, and a p electron −0.4."]}, "run_times": {"this_property": ["r²SCAN single point with electric field gradients, 2 runs (16 atoms): 38 s (288 k-points) and 2.0 min (576 k-points) on 16 vCPUs (Intel Xeon).", "r²SCAN single point (16 atoms, 288 k-points): 64 s on 16 vCPUs (Intel Xeon).", "Together these used 59 vCPU-minutes."]}}